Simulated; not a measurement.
{"material": "amorphous SiO₂/largely crystalline HfO₂ with an oxide layer of 75% La and 25% Nb", "family": "dipole layers between amorphous silica and largely crystalline hafnia", "design": {"dopant": "Nb", "codopant": "La", "share": 75}, "added_cations_1e14_per_cm2": {"La": 5.44, "Nb": 1.81}, "method": "Learned potentials made this structure. NEP89 quenched the two films, and PET-MAD relaxed them, and then, with every mass set to 25 u, melted the middle of the stack at 5000 K, held it at 3200 K for 4.5 ps, cooled it to 1400 K in 9 ps and then to 100 K, and relaxed it. r²SCAN at 500 eV (PAW, Γ point, dipole correction) then relaxed it for up to 12 steps, towards 0.12 eV/Å. Atoms tagged 0 stayed where the potentials put them, and those tagged 2 moved as one body. The undoped stacks' and crystalline oxides' values were calculated beforehand in the DFT code, with the same PAW files. A threshold shift is the vacuum step of a blank, which is the same stack with a layer of HfO₂, less this stack's.", "check_against_measurements": "This method missed its check: for six elements, differences between mean shifts were 0.32 V off, where 0.25 was allowed and predicting no change gives 0.44. That supports a large change's direction, and not its size. The other quantities are unchecked. No measured shift was compared for Nb.", "limits": "There is no silicon channel, gate metal or fixed charge, and the layer was put at the interface by hand. The potentials have no explicit long-range electrostatics. PET-MAD's energies favour large dipoles more than r²SCAN's do, so it probably exaggerates differences between layers. The slab's free faces can set its gap. The melt's height is fixed by an assumed volume for each oxide, which the added thickness mostly repeats.", "note": "This is one small glass. Its step scatters from glass to glass by 0.6 to 1.2 V, depending on the layer, so only the mean of many is a prediction. A state's shares are as the DFT code divides it among the atoms, and another division would give other shares.", "zero_of_the_shifts": "The blank only adds HfO₂ to HfO₂, which should shift nothing, yet its vacuum step lies 0.26 ± 0.05 V from that of the stack with no layer, for an unknown cause. So the zero of these shifts is unsure by about that much, and those from the blank were mostly more negative than the measured ones.", "threshold_shift_of_all_cells_V": {"mean": -0.548, "standard_error": 0.065, "cells": 128, "mean_from_the_stack_with_no_layer": -0.283}, "r2SCAN": {"vacuum_step_hafnia_less_silica_eV": -1.339, "slab_gap_eV": 3.875, "highest_filled_state_shares": {"Si": 0.0, "O": 0.95, "Hf": 0.05, "La": 0.0, "Nb": 0.0}, "lowest_empty_state_shares": {"Si": 0.0, "O": 0.33, "Hf": 0.02, "La": 0.07, "Nb": 0.57}, "threshold_shift_V": -0.065, "largest_force_left_eV_per_angstrom": 0.082, "dopants": {"La": {"effective_coordination_number": 4.77, "oxygen_bond_angstrom": 2.377, "share_of_its_oxygens_on_Si": 0.25, "share_of_its_oxygens_on_Hf": 0.54}, "Nb": {"effective_coordination_number": 4.74, "oxygen_bond_angstrom": 1.934, "share_of_its_oxygens_on_Si": 0.3, "share_of_its_oxygens_on_Hf": 0.3}}, "Si_O_Si_bridges": 43, "oxygens_on_one_Si": 10, "O_O_bonds": 0}, "structure_from_the_learned_potentials": {"cell_angstrom": [10.5, 10.5, 30.0], "elements": "Si O Si O O Si Si O Si O O O O Si O Si O O O O Si O Si O O Si Si Si O O O O Si O O Si O O O Si O O O Si O Si O O O O O O O Si Si O O O O O O O Si Si Si O Si O O Si O O O Hf O O O Hf Hf O Hf O O O O O O O O O O Hf O O O Hf O O O Hf O O O O O Hf O O O Hf O Hf O Hf Hf O Hf O O O O O Hf Hf O Hf Hf O O O Hf O Hf Hf O O Hf O O O Hf O Hf Hf O O La O Nb O O La La O O O O O O O La Nb O La O La", "tags": "0000110001101111111110100001111010101101010011010100110011100000000011001221112122121221222111111121221122212212212212111222111122122112212221111111111111111111111111", "positions_angstrom": [[4.75, 7.036, 8.846], [2.42, 5.132, 6.1], [0.911, 1.338, 6.365], [9.968, 1.146, 5.596], [9.082, 8.222, 12.437], [7.299, 5.659, 9.538], [4.015, 5.354, 6.478], [6.361, 6.863, 9.056], [9.177, 10.267, 6.029], [3.974, 6.497, 14.738], [7.907, 9.137, 10.331], [8.077, 5.046, 8.199], [1.558, 2.436, 12.718], [3.112, 10.255, 9.997], [6.344, 4.624, 10.378], [8.861, 7.918, 10.878], [3.644, 4.306, 10.347], [9.034, 6.122, 14.656], [4.296, 0.66, 9.243], [10.22, 7.968, 10.007], [2.172, 4.734, 9.609], [4.184, 5.686, 8.087], [4.245, 8.071, 11.654], [8.884, 2.545, 8.311], [4.571, 6.675, 5.69], [6.017, 2.934, 6.453], [1.333, 4.062, 6.694], [8.048, 0.208, 10.68], [8.545, 8.177, 17.206], [7.811, 3.895, 13.897], [2.124, 9.04, 9.393], [9.097, 10.41, 7.669], [1.175, 4.0, 12.415], [2.568, 8.235, 5.709], [2.046, 0.803, 10.676], [8.727, 3.839, 7.338], [10.361, 9.259, 15.029], [6.903, 1.14, 10.013], [7.56, 3.459, 6.248], [9.266, 4.547, 14.32], [10.188, 4.301, 6.7], [7.843, 0.544, 12.238], [1.618, 2.688, 5.859], [0.97, 7.788, 9.062], [1.69, 6.305, 9.281], [1.511, 0.827, 12.21], [4.386, 8.223, 7.786], [0.058, 0.2, 12.486], [6.209, 0.022, 7.705], [9.476, 0.76, 10.091], [0.701, 8.116, 7.527], [10.209, 9.089, 5.508], [1.16, 4.29, 10.823], [5.028, 4.221, 11.292], [6.171, 10.5, 6.075], [0.667, 1.459, 7.965], [8.278, 6.404, 10.622], [4.774, 5.295, 12.543], [4.164, 7.171, 10.296], [5.818, 1.536, 5.613], [7.659, 10.104, 5.499], [1.819, 3.884, 8.215], [4.148, 8.184, 6.163], [5.887, 1.155, 8.814], [1.2, 8.951, 6.223], [4.926, 4.071, 6.06], [9.696, 1.158, 8.555], [5.078, 9.391, 5.574], [8.414, 0.599, 17.267], [3.465, 5.998, 13.292], [1.77, 10.483, 6.235], [5.759, 2.565, 8.024], [3.863, 5.917, 18.791], [4.307, 2.511, 24.077], [0.306, 9.515, 22.488], [6.672, 4.278, 20.857], [2.282, 4.873, 13.268], [5.435, 9.476, 20.385], [6.972, 7.761, 22.974], [4.161, 7.863, 20.418], [4.309, 6.01, 24.076], [3.163, 0.762, 24.499], [8.713, 1.073, 14.518], [5.606, 7.76, 24.446], [2.022, 1.417, 16.228], [0.308, 6.013, 22.488], [5.557, 9.514, 22.49], [9.147, 5.894, 18.716], [0.354, 4.261, 24.443], [8.082, 2.511, 22.685], [8.085, 6.012, 22.683], [2.715, 4.272, 19.243], [6.637, 5.935, 18.866], [1.301, 2.729, 18.726], [3.95, 2.773, 18.693], [5.248, 6.033, 20.364], [9.459, 7.95, 20.188], [1.443, 0.799, 20.794], [8.413, 4.262, 24.496], [0.019, 6.043, 20.341], [5.554, 2.513, 22.49], [3.165, 7.762, 24.498], [3.972, 9.575, 11.193], [1.464, 7.707, 20.807], [0.303, 2.51, 22.486], [9.558, 2.51, 24.073], [3.162, 4.262, 24.501], [1.334, 9.302, 18.72], [5.604, 4.26, 24.446], [9.561, 9.51, 24.077], [6.707, 0.794, 20.867], [9.558, 6.01, 24.074], [0.356, 0.762, 24.445], [7.954, 4.284, 19.297], [1.722, 4.262, 22.972], [2.835, 9.512, 22.686], [0.119, 2.516, 20.326], [5.557, 6.011, 22.489], [9.418, 4.288, 20.693], [9.17, 2.672, 18.771], [1.43, 4.252, 20.842], [8.415, 0.763, 24.501], [4.309, 9.512, 24.075], [6.972, 0.762, 22.975], [5.492, 2.879, 12.124], [0.314, 9.531, 20.411], [7.872, 7.598, 18.952], [4.118, 9.741, 15.426], [2.832, 2.512, 22.688], [2.836, 6.01, 22.686], [5.216, 2.496, 20.332], [5.605, 0.763, 24.448], [1.721, 0.761, 22.971], [2.649, 7.625, 18.942], [6.699, 7.715, 20.809], [8.084, 9.512, 22.692], [1.723, 7.762, 22.972], [4.068, 8.871, 17.988], [8.414, 7.759, 24.5], [0.356, 7.763, 24.444], [6.971, 4.262, 22.972], [9.94, 3.889, 15.625], [7.053, 2.107, 13.352], [7.886, 0.97, 19.118], [7.647, 9.016, 14.402], [5.891, 1.435, 14.715], [3.5, 1.509, 14.526], [2.276, 7.462, 16.802], [9.276, 9.872, 13.706], [2.55, 0.143, 13.209], [5.623, 7.974, 12.446], [6.8, 6.904, 13.965], [6.759, 9.998, 16.158], [1.322, 5.944, 18.826], [9.505, 0.592, 20.218], [5.848, 7.701, 16.127], [3.03, 7.341, 12.495], [6.653, 2.601, 18.893], [4.307, 0.61, 20.135], [6.842, 9.559, 18.882], [10.217, 1.839, 16.435], [4.004, 8.07, 16.122], [4.138, 4.268, 20.722], [2.763, 0.754, 18.336], [10.222, 4.336, 13.005], [10.337, 7.234, 16.339]]}, "structure_after_r2SCAN": {"cell_angstrom": [10.5, 10.5, 30.0], "elements": "Si O Si O O Si Si O Si O O O O Si O Si O O O O Si O Si O O Si Si Si O O O O Si O O Si O O O Si O O O Si O Si O O O O O O O Si Si O O O O O O O Si Si Si O Si O O Si O O O Hf O O O Hf Hf O Hf O O O O O O O O O O Hf O O O Hf O O O Hf O O O O O Hf O O O Hf O Hf O Hf Hf O Hf O O O O O Hf Hf O Hf Hf O O O Hf O Hf Hf O O Hf O O O Hf O Hf Hf O O La O Nb O O La La O O O O O O O La Nb O La O La", "tags": "0000110001101111111110100001111010101101010011010100110011100000000011001221112122121221222111111121221122212212212212111222111122122112212221111111111111111111111111", "positions_angstrom": [[4.75, 7.036, 8.846], [2.42, 5.132, 6.1], [0.911, 1.338, 6.365], [9.968, 1.146, 5.596], [9.184, 8.239, 12.352], [7.281, 5.644, 9.535], [4.015, 5.354, 6.478], [6.361, 6.863, 9.056], [9.177, 10.267, 6.029], [3.876, 6.471, 14.716], [7.872, 9.092, 10.282], [8.077, 5.046, 8.199], [1.531, 2.429, 12.706], [3.1, 10.25, 10.011], [6.297, 4.636, 10.378], [8.847, 7.891, 10.828], [3.602, 4.299, 10.328], [8.837, 6.016, 14.539], [4.294, 0.657, 9.262], [10.186, 7.948, 9.945], [2.139, 4.732, 9.606], [4.184, 5.686, 8.087], [4.192, 8.044, 11.658], [8.884, 2.545, 8.311], [4.571, 6.675, 5.69], [6.017, 2.934, 6.453], [1.333, 4.062, 6.694], [8.037, 0.159, 10.639], [8.294, 7.974, 17.094], [7.685, 3.758, 13.831], [2.121, 9.027, 9.401], [9.097, 10.41, 7.669], [1.091, 3.973, 12.389], [2.568, 8.235, 5.709], [2.003, 0.771, 10.684], [8.727, 3.839, 7.338], [10.243, 9.167, 15.009], [6.922, 1.136, 9.993], [7.56, 3.459, 6.248], [9.127, 4.446, 14.23], [10.188, 4.301, 6.7], [7.784, 0.434, 12.201], [1.618, 2.688, 5.859], [0.97, 7.788, 9.062], [1.678, 6.302, 9.282], [1.46, 0.814, 12.217], [4.386, 8.223, 7.786], [-0.002, 0.238, 12.548], [6.209, 0.022, 7.705], [9.471, 0.727, 10.087], [0.701, 8.116, 7.527], [10.209, 9.089, 5.508], [1.112, 4.274, 10.803], [4.975, 4.195, 11.264], [6.171, 10.5, 6.075], [0.667, 1.459, 7.965], [8.264, 6.376, 10.622], [4.672, 5.233, 12.552], [4.155, 7.156, 10.294], [5.818, 1.536, 5.613], [7.659, 10.104, 5.499], [1.819, 3.884, 8.215], [4.148, 8.184, 6.163], [5.887, 1.155, 8.814], [1.2, 8.951, 6.223], [4.926, 4.071, 6.06], [9.696, 1.158, 8.555], [5.078, 9.391, 5.574], [8.215, 0.358, 17.233], [3.357, 5.977, 13.263], [1.77, 10.483, 6.235], [5.759, 2.565, 8.024], [3.458, 5.7, 18.669], [3.863, 2.279, 23.927], [-0.137, 9.283, 22.339], [6.239, 4.046, 20.71], [2.148, 4.886, 13.265], [4.988, 9.22, 20.172], [6.529, 7.529, 22.824], [3.722, 7.578, 20.406], [3.866, 5.778, 23.926], [2.72, 0.53, 24.349], [8.482, 0.927, 14.518], [5.162, 7.528, 24.296], [1.71, 1.279, 16.183], [-0.135, 5.781, 22.338], [5.114, 9.282, 22.34], [8.729, 5.661, 18.592], [-0.09, 4.029, 24.293], [7.639, 2.279, 22.535], [7.642, 5.78, 22.533], [2.31, 4.043, 19.1], [6.218, 5.701, 18.707], [0.884, 2.504, 18.595], [3.55, 2.551, 18.545], [4.843, 5.792, 20.228], [9.02, 7.731, 20.033], [1.022, 0.562, 20.633], [7.97, 4.029, 24.346], [-0.414, 5.82, 20.189], [5.111, 2.28, 22.34], [2.722, 7.53, 24.348], [3.959, 9.556, 11.2], [1.018, 7.48, 20.682], [-0.14, 2.278, 22.336], [9.115, 2.278, 23.923], [2.719, 4.03, 24.351], [0.906, 9.038, 18.592], [5.161, 4.028, 24.296], [9.118, 9.278, 23.927], [6.278, 0.552, 20.719], [9.114, 5.778, 23.924], [-0.087, 0.53, 24.296], [7.536, 4.065, 19.171], [1.278, 4.03, 22.823], [2.392, 9.28, 22.536], [-0.301, 2.3, 20.199], [5.114, 5.779, 22.339], [8.982, 4.075, 20.579], [8.764, 2.465, 18.67], [1.001, 4.037, 20.686], [7.972, 0.531, 24.351], [3.865, 9.28, 23.925], [6.528, 0.53, 22.825], [5.437, 2.831, 12.041], [-0.142, 9.301, 20.272], [7.458, 7.38, 18.756], [3.933, 9.69, 15.592], [2.389, 2.28, 22.538], [2.392, 5.778, 22.536], [4.807, 2.263, 20.184], [5.162, 0.531, 24.298], [1.278, 0.529, 22.821], [2.261, 7.401, 18.91], [6.272, 7.495, 20.63], [7.64, 9.28, 22.543], [1.28, 7.529, 22.822], [3.777, 8.707, 18.139], [7.971, 7.527, 24.35], [-0.088, 7.531, 24.295], [6.527, 4.029, 22.822], [9.796, 3.829, 15.553], [6.923, 1.981, 13.281], [7.496, 0.743, 19.015], [7.576, 8.807, 14.305], [5.707, 1.346, 14.615], [3.314, 1.49, 14.62], [2.074, 7.332, 16.744], [9.192, 9.759, 13.655], [2.516, 0.128, 13.199], [5.535, 7.9, 12.497], [6.556, 6.716, 14.058], [6.626, 9.913, 15.966], [0.91, 5.753, 18.673], [9.078, 0.389, 20.153], [5.65, 7.616, 16.252], [2.941, 7.316, 12.452], [6.25, 2.36, 18.744], [3.884, 0.4, 20.053], [6.475, 9.356, 18.718], [9.937, 1.748, 16.406], [3.819, 7.986, 16.207], [3.705, 4.028, 20.583], [2.346, 0.502, 18.277], [10.105, 4.249, 12.932], [10.134, 7.099, 16.279]]}, "run_times": ["melt and quench of 2 cells with the learned potential PET-MAD, 64 runs (166 atoms): 2,450 to 6,468 s each on 4 vCPUs (AMD EPYC, Intel Xeon).", "r²SCAN relaxation, 128 runs (166 atoms): 124 to 1,191 s each on 16 vCPUs (AMD EPYC, Intel Xeon).", "HSE06 single point, 4 runs (166 atoms): 526 to 824 s each on 16 vCPUs (AMD EPYC, Intel Xeon)."]}